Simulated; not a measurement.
{"formula": "Bi2NiPtO6", "space_group": "R3", "property": "infrared spectrum", "method": {"name": "r²SCAN+U (U = 2.4 eV on Ni), from the harmonic vibrations at Γ and the Born charges, with those charges from Berry phases, and with the electronic permittivity in HSE06", "program": "dft", "known_error": "In our tests of r²SCAN on 200 measured infrared and Raman lines of 41 crystals, half of the frequencies were within 1.6% and nine in ten within 7%, soft ones worst, but no intensity was compared with a measurement; none of those tests was on a magnet."}, "notes": ["In our tests HSE06's electronic permittivity was 5% below the measured one in MnO, and 7 to 25% below PBEsol+U's in four oxides.", "By symmetry, the optical modes are 9A + 9E, seen in both Raman and infrared spectra.", "Only a few kinds of bond are examined in naming a mode's motion, so it may also stretch others.", "The magnetic order has less symmetry than the atoms, and the modes are averaged over its domains, so any splitting that it causes is left out.", "The lines are at their harmonic, transverse frequencies. Stability away from Γ wasn't calculated. Intensities are areas, averaged over directions and for a mole of the formula as it's written. A relative one has the largest as 100. Brackets give the direction of the field that is absorbed. Only the main shares of the kinetic energy are given.", "r²SCAN can greatly overstate the polar distortion of a salt of Pb or Bi, and the frequencies and the static permittivity may then be well off.", "The values leave out spin–orbit coupling.", "The remaining notes are on the crystal's structure and ground state.", "In our tests on oxides of divalent Mn or Ni, the gap in r²SCAN with a U was mostly too narrow, by up to 1.8 eV.", "r²SCAN+U can choose the wrong magnetic order, or give one to a crystal that really has none."], "values": {"infrared_active_lines": 18, "strongest_line_cm-1": 529, "its_intensity_km_per_mol": 1320, "total_intensity_km_per_mol": 7856, "highest_polar_longitudinal_frequency_cm-1": 632, "lines": [{"frequency_cm-1": 80, "symmetry": "E (⊥ c)", "relative_intensity": 48, "raman_active": true, "kinetic_energy": "Bi 76%"}, {"frequency_cm-1": 108, "symmetry": "A (∥ c)", "relative_intensity": 2, "raman_active": true, "kinetic_energy": "Bi 87%"}, {"frequency_cm-1": 130, "symmetry": "E (⊥ c)", "relative_intensity": 33, "raman_active": true, "kinetic_energy": "Bi 64%, Pt 20%"}, {"frequency_cm-1": 135, "symmetry": "A (∥ c)", "relative_intensity": 28, "raman_active": true, "kinetic_energy": "Bi 49%, Pt 30%"}, {"frequency_cm-1": 228, "symmetry": "E (⊥ c)", "relative_intensity": 25, "raman_active": true, "kinetic_energy": "Ni 63%, O 24%"}, {"frequency_cm-1": 230, "symmetry": "A (∥ c)", "relative_intensity": 14, "raman_active": true, "kinetic_energy": "Ni 80%"}, {"frequency_cm-1": 237, "symmetry": "E (⊥ c)", "relative_intensity": 35, "raman_active": true, "kinetic_energy": "O 72%, Ni 15%"}, {"frequency_cm-1": 271, "symmetry": "A (∥ c)", "relative_intensity": 35, "raman_active": true, "kinetic_energy": "O 92%"}, {"frequency_cm-1": 316, "symmetry": "E (⊥ c)", "relative_intensity": 20, "raman_active": true, "kinetic_energy": "O 96%"}, {"frequency_cm-1": 323, "symmetry": "A (∥ c)", "relative_intensity": 0, "raman_active": true, "kinetic_energy": "O 98%"}, {"frequency_cm-1": 353, "symmetry": "A (∥ c)", "relative_intensity": 42, "raman_active": true, "kinetic_energy": "O 90%"}, {"frequency_cm-1": 356, "symmetry": "E (⊥ c)", "relative_intensity": 72, "raman_active": true, "kinetic_energy": "O 94%"}, {"frequency_cm-1": 386, "symmetry": "E (⊥ c)", "relative_intensity": 52, "raman_active": true, "kinetic_energy": "O 92%"}, {"frequency_cm-1": 453, "symmetry": "A (∥ c)", "relative_intensity": 0, "raman_active": true, "kinetic_energy": "O 99%"}, {"frequency_cm-1": 529, "symmetry": "E (⊥ c)", "relative_intensity": 100, "raman_active": true, "kinetic_energy": "O 93%", "motion": "stretches Pt–O and Ni–O"}, {"frequency_cm-1": 538, "symmetry": "A (∥ c)", "relative_intensity": 61, "raman_active": true, "kinetic_energy": "O 90%", "motion": "stretches Pt–O and Ni–O"}, {"frequency_cm-1": 594, "symmetry": "E (⊥ c)", "relative_intensity": 28, "raman_active": true, "kinetic_energy": "O 98%", "motion": "stretches Pt–O and Ni–O"}, {"frequency_cm-1": 631, "symmetry": "A (∥ c)", "relative_intensity": 0, "raman_active": true, "kinetic_energy": "O 100%", "motion": "stretches Pt–O and Ni–O"}]}, "structure": {"cell": {"a": 5.645, "c": 13.647}, "sites": [["Bi", "3a", 0, 0, 0], ["Bi", "3a", 0, 0, 0.4953], ["Ni", "3a", 0, 0, 0.2259], ["Pt", "3a", 0, 0, 0.7185], ["O", "9b", 0.097, 0.3536, 0.791], ["O", "9b", 0.0997, 0.7386, 0.2922]], "relaxed_in": "r²SCAN+U (U = 2.4 eV on Ni)", "starting_structure": "a calculated one from the Alexandria database"}, "ground_state": {"method": "r²SCAN+U", "program": "dft", "energy_above_hull_meV_per_atom": 49, "magnetic_order": "antiferromagnetic"}, "notes_on_the_results": {"notes": ["The Born charges, as means over directions and each element's atoms, are 4.64 for Bi, 2.48 for Ni, 2.61 for Pt and −2.40 for O. A line's dipole needn't follow from the mean Born charges, since their principal values run from −3.10 to −1.40 for O."]}, "run_times": {"this_property": ["r²SCAN+U finite-difference Γ-point phonons with their ground state (20 atoms, 75 k-points, spin-polarised): 23 min on 16 vCPUs (Intel Xeon).", "r²SCAN+U single point with Berry-phase polarisation, 61 runs (20 atoms, 108 k-points, spin-polarised): 22 s to 2.2 min each on 16 vCPUs, summing to 54 min.", "HSE06 single point (20 atoms, 24 k-points, spin-polarised): 1.9 min on 16 vCPUs (Intel Xeon).", "HSE06 DFPT permittivity and Born charges with their ground state (20 atoms, 24 k-points, further k-points of its own for the field's response, spin-polarised): 17 min on 32 vCPUs (Intel Xeon).", "Together these used 30 vCPU-hours."]}}